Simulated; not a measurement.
{"formula": "Rb2CoMnCl6", "space_group": "R-3m", "property": "magnetic ground state among collinear orders", "method": {"name": "r²SCAN+U (U = 2.3 eV on Co and 1.7 eV on Mn)", "program": "dft", "known_error": "On oxides and halides with a U in our tests, it told rightly whether a magnet has a net moment or is an antiferromagnet in 158 of 184, missed measured ordered moments by 0.3 μB on average, and gave an order to 10 of 11 that really have none. Its competing phases and elements may have used any of our builds. Put on one zero, their energies agreed within 0.13 meV per atom in nine of ten, but about one magnetic run in fifty ended in another state."}, "notes": ["The moments are spins alone, and a site's is that within a sphere whose radius is about 0.4 of its atom's shortest bond.", "In our tests on five chlorides and bromides, the gap in r²SCAN with a U was up to 1.5 eV too narrow.", "With a U, an order of the d orbitals can distort a crystal far more than it really does."], "caution": "Some of these results are doubtful; see the notes after them.", "structure": {"cell": {"a": 7.066, "c": 17.243}, "sites": [["Rb", "6c", 0, 0, 0.2499], ["Co", "3a", 0, 0, 0], ["Mn", "3b", 0, 0, 0.5], ["Cl", "18h", 0.1648, 0.8352, 0.0819]], "relaxed_in": "r²SCAN+U (U = 2.3 eV on Co and 1.7 eV on Mn)", "starting_structure": "a calculated one from the Open Quantum Materials Database"}, "values": {"magnetic_order": "ferrimagnetic", "kind_of_order_is_decided_in_this_method": true, "net_moment_μB_per_formula_unit": 2.0, "magnetisation_T": 0.094, "site_moments_μB": {"Co": -2.65, "Mn": 4.46}, "list_of_orders": [{"order": "the ground state's order (spins opposed in all of the Co–Mn pairs at 5.01 Å)", "energy_meV_per_magnetic_atom": -60}, {"order": "spins opposed in 2/3 of the Co–Mn pairs at 5.01 Å", "energy_meV_per_magnetic_atom": -44}, {"order": "spins opposed in half of the Co–Mn pairs at 5.01 Å", "energy_meV_per_magnetic_atom": -33}, {"order": "spins opposed in 1/3 of the Co–Mn pairs at 5.01 Å", "energy_meV_per_magnetic_atom": -24}, {"order": "parallel spins", "energy_meV_per_magnetic_atom": 0}]}, "ground_state": {"method": "r²SCAN+U", "program": "dft", "energy_above_hull_meV_per_atom": 8}, "notes_on_the_results": {"notes": ["By their coarse meshes of k-points, the list's energies can be several meV off.", "The crystal's structure is within 0.1 Å of space group Fm-3m.", "The crystal's relaxation began in space group Fm-3m with 10 atoms in the primitive cell, and didn't keep that symmetry.", "Spins are opposed in all of the Co–Mn pairs at 4.99 Å and in none of the Co–Co pairs at 7.05 Å. The pairs that Cl bridges at over 140° are Co–Cl–Mn at 4.99 Å (180°), all opposed.", "This is the lowest state found from six collinear starts. The list's distances and energies, per Co or Mn atom, are from rougher runs with fewer k-points, on the structure relaxed from parallel spins. With the two compared states relaxed and with the full k-points, this state lies 62 meV per Co or Mn atom below parallel spins. The list leaves out further states, from −16.8 up.", "The electrons with a U may settle in several states, and this is the lowest that a search found in this cell. The orbitals with a U have less symmetry than the starting structure, and the atoms were free to follow. A run that starts from free atoms' orbitals, with high parallel spins, ends instead in a metal. That lies 108 meV per atom above the lowest state that a search of the orbitals finds, with both on a starting guess that a learned potential had relaxed and DFT hadn't."]}}